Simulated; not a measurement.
{"formula": "ZnAl2Te4", "space_group": "I-4", "property": "piezoelectric response", "method": {"name": "r²SCAN+rVV10, from the Berry phases and stresses of strained cells, the Born charges and the vibrations at Γ, at 0 K, with the response to a field in r²SCAN", "program": "dft", "known_error": "In our tests of r²SCAN on three crystals like wurtzite, d₃₃ was 2 to 20% from the measured one, and a soft crystal's coefficients, or those whose electrons' and atoms' parts largely cancel, can be much further off."}, "notes": ["The coefficients are the independent ones of one domain, in Voigt's notation, with x along a and y in the plane of a and b. e is for a held strain, and d for a free crystal.", "The values leave out spin–orbit coupling.", "The remaining notes are on the crystal's structure and ground state.", "The gap in r²SCAN+rVV10 is typically 20 to 30% too narrow, by our tests.", "With spin–orbit coupling a gap in r²SCAN+rVV10 is usually too narrow, so it needn't be nearer the real one than the gap without."], "caution": "Some of these results are doubtful; see the notes after them.", "structure": {"cell": {"a": 6, "c": 11.829}, "sites": [["Zn", "2a", 0, 0, 0], ["Al", "2b", 0, 0, 0.5], ["Al", "2c", 0, 0.5, 0.25], ["Te", "8g", 0.2349, 0.2617, 0.6328]], "relaxed_in": "r²SCAN+rVV10", "starting_structure": "a calculated one from the Materials Project"}, "values": {"largest_longitudinal_e_C_per_m2": 0.08, "largest_longitudinal_d_pC_per_N": 1.2, "largest_shear_d_pC_per_N": 2.5, "size_of_hydrostatic_d_pC_per_N": 0.0, "largest_longitudinal_g_mV_m_per_N": 14.4, "largest_thickness_coupling_k2_percent": 0.1, "largest_shear_thickness_coupling_k2_percent": 0.2, "largest_clamped_film_e31f_C_per_m2": 0.08, "largest_harvesting_figure_GPa": 0.1, "e_C_per_m2": {"e14": 0.06, "e15": 0.02, "e31": 0.01, "e36": 0.08}, "d_pC_per_N": {"d14": 1.9, "d15": 0.5, "d31": 0.3, "d36": 2.5}, "elastic_constants_GPa": {"C11": 55.8, "C12": 26.2, "C13": 28.8, "C33": 57.0, "C44": 31.2, "C66": 30.3, "C16": 0.4}}, "ground_state": {"method": "r²SCAN+rVV10", "program": "dft", "energy_above_hull_meV_per_atom": 0, "magnetic_order": "none"}, "notes_on_the_results": {"notes": ["The longitudinal e is largest in size along (x, y, z) = (0.64, 0.51, 0.58), at +0.08 C/m². Of that, −0.53 comes from the electrons with the atoms held, and +0.61 from the atoms' shifts.", "A plate's most nearly longitudinal thickness vibration has a coupling k² of up to 0.1%, with the plate's normal along (x, y, z) = (0.65, 0.50, 0.57). Along it, the static permittivity with the cell held is 9.7, and the stiffness against stretching is 78 GPa. A shear thickness vibration's k² is up to 0.2%, with the normal along (x, y, z) = (0.08, 0.71, 0.70). Its motion is along (x, y, z) = (0.99, −0.08, −0.06), with an e of 0.07 C/m² in size and a stiffness at zero field of 30.5 GPa. The static permittivity along that normal is 9.7.", "In a film that its substrate holds in the plane, the transverse coefficient e₃₁,f, which is the charge on its faces for a stretch in the plane, is up to 0.08 C/m² in size, with the film's normal along c. With that normal, e₃₁,f is −0.08 C/m² for a stretch along (x, y, z) = (−0.66, 0.75, 0.00), against +0.08 for one across that. Of the −0.08, +0.47 comes from the electrons with the atoms held, and −0.55 from the atoms' shifts, to which the vibration at 275 cm⁻¹ (84% Al and 16% Te, by kinetic energy) gives −0.42. The harvesting figure e₃₁,f²/ε is up to 0.1 GPa, with the normal along c, where the film's relative permittivity is 9.8.", "In size, the largest longitudinal d is 1.2 pC/N, along (x, y, z) = (0.65, 0.50, 0.58). The largest voltage coefficient g of a plate with electrodes on its faces, which is d over the free crystal's permittivity, both along its normal, is 14.4 mV m/N, along (x, y, z) = (0.65, 0.50, 0.57). The largest shear coefficient of any cut is 2.5 pC/N in size, with the field along c, and the shear in the plane normal to the field. The crystal isn't polar, so an equal pressure on all sides gives no polarisation.", "No total e here reaches 0.1 C/m², and two programs' values can differ by 0.02 C/m², so e and the figures that follow from it are rough."]}, "run_times": {"this_property": ["r²SCAN+rVV10 finite-difference Γ-point phonons with their ground state (7 atoms, 75 k-points): 41 s on 16 vCPUs (AMD EPYC).", "r²SCAN DFPT permittivity and Born charges with their ground state (7 atoms, 75 k-points, 7×7×7 k-mesh for the density and further k-points of its own for the field's response): 25 s on 16 vCPUs (AMD EPYC).", "r²SCAN+rVV10 single point with Berry-phase polarisation, 5 runs (7 atoms, 5×5×5 k-mesh): 65 s to 2.1 min each on 4 vCPUs (AMD EPYC), summing to 8.2 min.", "Together these used 50 vCPU-minutes."]}}